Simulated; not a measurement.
{"formula": "ZnGeAs2", "space_group": "I-42d", "property": "quasiparticle band gap", "method": {"name": "G₀W₀ from r²SCAN, without phonons or spin–orbit coupling, but for the values that name the coupling", "program": "dft", "known_error": "In our tests on 44 semiconductors without heavy atoms, none an oxide, G₀W₀ from r²SCAN missed the measured band gap by 0.15 eV on average, and was more often too wide."}, "notes": ["For the gap with spin–orbit coupling, each band edge is moved as the coupling moves it in r²SCAN.", "The DFT code gives the quasiparticle levels, and our own scripts extrapolate them in plane waves and k-points and interpolate them onto a denser mesh of k-points."], "caution": "The crystal's structure or ground state is in some doubt; see the notes after the results.", "structure": {"cell": {"a": 5.672, "c": 11.203}, "sites": [["Zn", "4a", 0, 0, 0], ["Ge", "4b", 0, 0, 0.5], ["As", "8d", 0.2509, 0.25, 0.125]], "relaxed_in": "r²SCAN", "starting_structure": "a measured one from the Crystallography Open Database"}, "values": {"band_gap_eV": 1.02, "gap_type": "direct", "valence_top_at": "Γ", "conduction_bottom_at": "Γ", "least_direct_gap_eV": 1.02, "numerical_error_eV": 0.07, "quasiparticle_weight_at_valence_top": 0.75, "quasiparticle_weight_at_conduction_bottom": 0.76, "gap_between_the_same_states_in_r²SCAN_eV": 0.6, "gap_between_the_same_states_with_bare_exchange_eV": 5.8, "band_gap_with_spin_orbit_eV": 0.95, "least_direct_gap_with_spin_orbit_eV": 0.95}, "measured": ["The measured band gap is about 1.15 eV, at an unstated temperature, by optical absorption and transmission, on an epitaxial film, taken here to be of the form with space group I-42d (Solomon et al., Journal of Applied Physics, 1989).", "A measured gap includes the effects of vibrations and of spin–orbit coupling, which usually narrow it, and an optical one is lower again by the exciton's binding. Where the gap is indirect, a value that isn't said to be direct or indirect may be the lowest direct gap.", "Measured: band gap 1.15 eV (chalcopyrite, at Γ).", "Measured: band gap 1.16 eV (chalcopyrite).", "Measured: band gap 1.15 eV.", "Measured: band gap 1.15 eV (chalcopyrite, 300 K)."], "ground_state": {"method": "r²SCAN", "program": "dft", "energy_above_hull_meV_per_atom": 0, "band_gap_eV": 0.6, "magnetic_order": "none"}, "notes_on_the_results": {"notes": ["On 75 k-points, with the screening and the empty bands cut off at 100 eV, G₀W₀'s gap is an unconverged 1.13 eV. Extrapolating the mesh, from 32 and 75 points, changes that by +0.05 eV. Extrapolating the basis, by runs with harder PAW files and cutoffs of up to 260 eV on a coarser mesh, and by a remainder that is fitted to higher cutoffs in small cells, changes it by −0.15 eV. The numerical error is about ±0.07 eV, mostly from the basis.", "The remaining notes are on the crystal's structure and ground state.", "Only estimates put some other structures of this formula higher, so one may still be lower. They rest partly on a stored DFT result in the DFT code's r²SCAN+rVV10, shifted by a fit to the scale of the DFT code's r²SCAN, and partly on a structure that a learned potential relaxed, and DFT didn't."]}, "run_times": {"this_property": ["G₀W₀@r²SCAN quasiparticle energies with their ground state, 5 runs (8 atoms): from 27 s (4 k-points, 465 bands, 100 eV screening cutoff) to 19 min (4 k-points, 1,780 bands, 260 eV screening cutoff) on 4 vCPUs (Intel Xeon), summing to 34 min.", "G₀W₀@r²SCAN quasiparticle energies with their ground state (8 atoms, 75 k-points, 465 bands, 100 eV screening cutoff): 17 min on 16 vCPUs (Intel Xeon).", "r²SCAN single point with band energies, 2 runs (8 atoms, 147 k-points): 10 s (bands at 1 k-point) and 25 s (bands at 11 k-points) on 4 vCPUs (Intel Xeon).", "r²SCAN+SOC single point with band energies (8 atoms, 75 k-points, with a search for the band edges): 38 s on 16 vCPUs (Intel Xeon).", "Together these used 7.0 vCPU-hours."]}}